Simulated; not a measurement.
{"formula": "KNO3", "space_group": "Pnma", "property": "refractive index and optical absorption", "method": {"name": "r²SCAN by independent particles, moved to HSE06's gap, without excitons, local fields, phonons or spin–orbit coupling", "program": "dft", "known_error": "In our tests on 54 crystals with direct gaps over 1.2 eV, it missed the refractive index measured below the gap by 3% on average, while Abbe numbers were about a quarter too high, and absorption near the edge was often only half the measured."}, "notes": ["Local fields, which are strong in a molecule or a molecular ion, would lower the index most along its bonds, and can halve the birefringence.", "The nitrate ion also absorbs light near 4.1 eV, by an excitation within the ion, which a band gap leaves out (in water at 303 nm: Holliman et al., 2017, Sci. Rep. 7, 11105).", "Coordinates of k are in the reciprocal axes of the conventional cell.", "The remaining notes are on the crystal's structure and ground state.", "The gap in r²SCAN is typically 20 to 30% too narrow, by our tests."], "caution": "The crystal's structure or ground state is in some doubt; see the notes after the results.", "structure": {"cell": {"a": 7.114, "b": 5.753, "c": 7.058}, "sites": [["K", "4c", 0.1419, 0.25, 0.0962], ["N", "4c", 0.135, 0.25, 0.6387], ["O", "4c", 0.2469, 0.25, 0.5021], ["O", "8d", 0.0798, 0.0615, 0.7085]], "relaxed_in": "r²SCAN", "starting_structure": "a calculated one from the Materials Project"}, "values": {"refractive_index_at_long_wavelengths": 1.56, "electronic_permittivity": 2.44, "refractive_index_at_589_nm": 1.58, "refractive_index_at_589_nm_by_polarisation": {"along a": 1.5, "along b": 1.67, "along c": 1.56}, "birefringence_at_long_wavelengths": 0.16, "birefringence_at_589_nm": 0.172, "abbe_number": 43, "onset_of_direct_absorption_at_1_per_μm_eV": 5.47, "onset_above_band_gap_eV": 0.07, "onset_of_direct_absorption_at_10_per_μm_eV": 5.82, "direct_absorption_at_589_nm_per_μm": 0, "efficiency_of_an_ideal_solar_cell_0.5_μm_thick_by_direct_absorption_percent": 0.0}, "measured": ["Measured: refractive index 1.335 (at 589 nm, lower of two listed indices).", "Measured: refractive index 1.44 (orthorhombic nitre, at 589 nm, mean refractive index).", "Measured: size of the birefringence 0.17 (orthorhombic nitre, at 589 nm).", "Measured: size of the birefringence 0.172 (niter, single crystal, at 589 nm)."], "ground_state": {"method": "r²SCAN", "program": "dft", "energy_above_hull_meV_per_atom": 15, "magnetic_order": "none"}, "notes_on_the_results": {"notes": ["Every transition is moved up by 1.51 eV, which makes the least direct gap 5.40 eV, as in HSE06. That is also its band gap.", "The transition across r²SCAN's least direct gap, at a point near k = (0, 0, 0.21), is forbidden or nearly so: its Kane energy 2|p|²/m is under 0.01 eV. The first transition at that point whose mean Kane energy is 1 eV or more lies 1.31 eV higher.", "Some polarisation reaches 1 per μm at 5.44 eV, and at 5.74 eV all of them do, a spread of 0.30 eV. By axis, it is first reached at 5.74 eV along a, 5.44 eV along b and 5.56 eV along c.", "Up to 12 eV, the mean ε₂, smoothed by 0.1 eV, has peaks of 0.39 at 5.8 eV, 9.3 at 7.2 eV and 1.2 at 11.4 eV.", "The onsets share the error of HSE06's gap. In our tests on crystals other than halides to which it gave 4 to 6 eV, HSE06 missed 14 measured band gaps by 0.4 eV on average, nearly always too narrow, and 28 edges of absorption by as much, either way.", "The remaining notes are on the crystal's structure and ground state.", "The crystal's relaxation moved far from the starting structure.", "The crystal lies 15 meV per atom above another structure of this formula, a measured one (COD 9012754) in space group Pnma too but with its atoms arranged differently."]}, "run_times": {"this_property": ["HSE06 single point with band energies (20 atoms, 16 k-points, bands at 2 k-points): 12 s on 16 vCPUs (AMD EPYC).", "r²SCAN single point with independent-particle optics (20 atoms, 54 k-points, 126 bands, k·p interpolation between the k-points): 52 s on 4 vCPUs (AMD EPYC).", "r²SCAN single point with independent-particle optics (20 atoms, 54 k-points, 1 k-point for the optics, 36 empty bands): 21 s on 4 vCPUs (AMD EPYC).", "Together these used 8.1 vCPU-minutes."]}}